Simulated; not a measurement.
{"formula": "Sc5SnBi4", "space_group": "I4/m", "property": "electric field gradients and quadrupole couplings", "method": {"name": "r²SCAN+rVV10", "program": "dft", "known_error": "In our tests on 74 crystals, 83 quadrupole couplings of various elements lay typically 10% from the measured ones, and within 25% four times in five, though small ones can be far off."}, "notes": ["The gradients are for atoms at rest. Vzz is the tensor's principal value of largest size. A coupling is the size of eQVzz/h, for the isotope's tabulated quadrupole moment Q (Stone, IAEA, INDC(NDS)-0833, 2021, and for Bi arXiv:2503.19488). A site's number counts its element's sites in the structure's order. The gradients are calculated with harder PAW data than usual, which can change the gradients at elements other than Bi by about a tenth.", "Spin–orbit coupling is left out, which can move the gradients at and beside Sn and Bi. In our tests it moved some heavy elements' by next to nothing, and Bi's in Bi₂Se₃ by over half."], "caution": "Some of these results are doubtful; see the notes after them.", "structure": {"cell": {"a": 9.426, "c": 5.963}, "sites": [["Sc", "2a", 0, 0, 0], ["Sc", "8h", 0.205, 0.4009, 0], ["Sn", "2b", 0, 0, 0.5], ["Bi", "8h", 0.098, 0.6993, 0]], "relaxed_in": "r²SCAN+rVV10", "starting_structure": "a calculated one from the Alexandria database"}, "values": {"sites": {"Sc1": {"Vzz_1e21_V_per_m2": -0.82, "asymmetry": 0.0, "isotope": "45Sc", "quadrupole_coupling_size_MHz": 4.35, "highest_NQR_line_MHz": 0.932}, "Sc2": {"Vzz_1e21_V_per_m2": -0.6, "asymmetry": 0.21, "isotope": "45Sc", "quadrupole_coupling_size_MHz": 3.22, "highest_NQR_line_MHz": 0.686}, "Sn": {"Vzz_1e21_V_per_m2": 2.09, "asymmetry": 0.0}, "Bi": {"Vzz_1e21_V_per_m2": 1.71, "asymmetry": 0.17, "Vzz_axis": "at right angles to c", "isotope": "209Bi", "quadrupole_coupling_size_MHz": 17.5, "highest_NQR_line_MHz": 2.91}}}, "ground_state": {"method": "r²SCAN+rVV10", "program": "dft", "energy_above_hull_meV_per_atom": 54, "magnetic_order": "none"}, "notes_on_the_results": {"notes": ["By Löwdin's projections, Bi's p orbital along the axis of Vzz holds 1.33 electrons, and the two across it 1.34 each on average. These counts move charge from anions to cations, so they compare only between sites with like neighbours, and to about 0.03 electron. In our tests an imbalance of under 0.2 electron followed the gradient poorly.", "At Sc1, Sc2 and Sn, a coarser mesh of k-points may change the gradient by up to a quarter, or by 0.04 × 10²¹ V/m² where it is small."]}, "run_times": {"this_property": ["r²SCAN+rVV10 single point with electric field gradients, 2 runs (10 atoms, 800 eV cutoff): 35 s (768 k-points) and 63 s (2,048 k-points) on 16 vCPUs (AMD EPYC).", "r²SCAN+rVV10 single point (10 atoms, 320 k-points): 11 s on 16 vCPUs (AMD EPYC).", "Together these used 29 vCPU-minutes."]}}